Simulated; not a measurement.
{"formula": "CsO2", "space_group": "C2/m", "property": "band gap", "method": {"name": "HSE06, without phonons or spin–orbit coupling", "program": "dft", "known_error": "We have no test on such magnets, and in our tests on 44 magnetic insulators of 3d metals HSE06 missed the measured gap by 0.7 eV on average."}, "notes": ["The least direct gap is taken within one spin.", "HSE06's band edges were sought on its k-mesh, at points where the ground state's bands lie at or near their edges, and where its own levels pointed to a narrower gap. So a place that symmetry doesn't fix is usually taken from those bands, and is only rough.", "Coordinates of k are in the reciprocal axes of the conventional cell.", "The remaining notes are on the crystal's structure and ground state.", "r²SCAN can choose the wrong magnetic order, or give one to a crystal that really has none."], "caution": "The crystal's structure or ground state is in some doubt; see the notes after the results.", "structure": {"cell": {"a": 8.625, "b": 4.154, "c": 4.614, "beta": 121.38}, "sites": [["Cs", "2a", 0, 0, 0], ["O", "4i", 0.4097, 0, 0.412]], "relaxed_in": "r²SCAN", "starting_structure": "a calculated one from the Materials Project"}, "values": {"band_gap_eV": 2.07, "gap_type": "indirect", "valence_top_at": "zone-boundary point k = (1, 0, 0)", "conduction_bottom_at": "near k = (0, 0.5, 0.5)", "least_direct_gap_eV": 2.49, "least_direct_gap_at": "near k = (0, 0.5, 0.5)", "sizes_of_the_largest_moments_within_atomic_spheres_μB": {"O": 0.31}}, "ground_state": {"method": "r²SCAN", "program": "dft", "energy_above_hull_meV_per_atom": 0, "band_gap_eV": 0.33, "magnetic_order": "ferromagnetic", "kind_of_order_is_decided_in_this_method": false}, "notes_on_the_results": {"notes": ["Both edges belong to the minority spin.", "The remaining notes are on the crystal's structure and ground state.", "The crystal's relaxation began in space group I4/mmm with 3 atoms in the primitive cell, and didn't keep that symmetry.", "The magnetic order is undecided, since an order that lay near or below parallel spins in rougher runs has no final run on this structure."]}, "run_times": {"this_property": ["HSE06 single point with band energies (3 atoms, 5×5×5 k-mesh, bands at 10 k-points, spin-polarised): 11 s on 16 vCPUs (AMD EPYC)."]}}